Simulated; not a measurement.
{"formula": "SrAl2Te2Se2", "space_group": "Cccm", "property": "dielectric response", "method": {"name": "r²SCAN perturbation theory for the field, and r²SCAN+rVV10 finite displacements for the vibrations, at 0 K", "program": "dft", "known_error": "In our tests against measurements, in r²SCAN, electronic permittivities of main-group and closed-shell compounds were typically 4% too high (65 crystals), and static ones under 20 were 4% off (85, mostly measured at room temperature)."}, "notes": ["The indices and the reflectance, at normal incidence, hold well below the gap and above the vibrations, and the polarisability is by Clausius and Mossotti's relation. A single permittivity is a mean over directions, and the single index and the reflectance follow from the mean electronic permittivity. The principal indices are listed lowest first, and the birefringence is their spread.", "Tensors have x along a and y in the plane of a and b, and a Born tensor is that of the atom at its site's listed position, with a row for each direction of the field.", "The listed frequencies are harmonic, at Γ and transverse, with each degenerate set given once. Stability away from Γ wasn't calculated.", "The values leave out spin–orbit coupling.", "The remaining notes are on the crystal's structure and ground state.", "The gap in r²SCAN+rVV10 is typically 20 to 30% too narrow, by our tests."], "values": {"static_permittivity": 10.9, "electronic_permittivity": 5.68, "ionic_permittivity": 5.24, "refractive_index": 2.38, "principal_refractive_indices": [2.212, 2.408, 2.522], "birefringence": 0.311, "reflectance_below_the_gap": 0.167, "electronic_polarisability_Å3_per_formula_unit": 30.7, "static_permittivity_tensor": [[12.6, 0, 0], [0, 12.9, 0], [0, 0, 7.29]], "electronic_permittivity_tensor": [[6.36, 0, 0], [0, 5.8, 0], [0, 0, 4.89]], "born_charges_e": [{"site": "Sr", "mean": 2.58, "tensor": [[1.94, 0, 0], [0, 2.76, 0], [0, 0, 3.04]]}, {"site": "Al", "mean": 2.42, "tensor": [[3.32, -0.25, 0], [0.02, 2.24, 0], [0, 0, 1.69]]}, {"site": "Te", "mean": -1.71, "tensor": [[-1.86, 0.27, 0], [0.24, -1.95, 0], [0, 0, -1.31]]}, {"site": "Se", "mean": -2.0, "tensor": [[-2.43, -0.36, 0], [-0.33, -1.67, 0], [0, 0, -1.9]]}], "infrared_active_frequencies_cm-1": [27, 41, 72, 79, 90, 111, 111, 139, 150, 155, 299, 301, 329, 329, 364], "permittivity_that_each_adds": [0.81, 0.5, 1.21, 0.39, 0.13, 0.29, 0.07, 0.5, 0.0, 0.01, 0.23, 0.37, 0.13, 0.42, 0.18], "other_optical_frequencies_cm-1": [37, 51, 71, 71, 78, 93, 97, 98, 98, 99, 100, 109, 127, 137, 150, 192, 193, 263, 264, 296, 296, 385, 398, 407], "highest_polar_longitudinal_frequency_cm-1": 384}, "structure": {"cell": {"a": 6.496, "b": 11.502, "c": 11.281}, "sites": [["Sr", "4a", 0, 0, 0.25], ["Al", "8l", 0.0169, 0.2553, 0], ["Te", "8l", 0.2449, 0.9217, 0], ["Se", "8k", 0.25, 0.25, 0.1651]], "relaxed_in": "r²SCAN+rVV10", "starting_structure": "a calculated one, made by putting other elements into a structure from the Materials Project or the Crystallography Open Database and relaxing it with the learned potential PET-OMat"}, "ground_state": {"method": "r²SCAN+rVV10", "program": "dft", "energy_above_hull_meV_per_atom": 27, "magnetic_order": "none"}, "notes_on_the_results": {"notes": ["Of the 5.24 that the ions add to the mean permittivity, 1.21 comes from the vibration at 72 cm⁻¹ (kinetic energy 70% Sr and 18% Te), 0.81 from that at 27 cm⁻¹ (57% Te, 25% Se and 11% Al) and 0.50 from that at 41 cm⁻¹ (55% Te, 23% Se, 12% Sr and 10% Al). The polar vibrations' mean frequency, weighted by what each adds and taken over inverse squares, is 54 cm⁻¹.", "The lowest optical vibration's kinetic energy is 57% Te, 25% Se and 11% Al, and the highest one's 91% Al.", "The structure's symmetry forbids piezoelectricity."]}, "run_times": {"this_property": ["r²SCAN+rVV10 finite-difference Γ-point phonons with their ground state (14 atoms, 48 k-points): 82 s on 16 vCPUs (AMD EPYC).", "r²SCAN DFPT permittivity and Born charges with their ground state (14 atoms, 48 k-points, further k-points of its own for the field's response): 41 s on 16 vCPUs (AMD EPYC).", "Together these used 33 vCPU-minutes."]}}